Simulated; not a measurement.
{"formula": "Ag6GeO4(SO4)", "space_group": "I4_1/amd", "property": "Seebeck coefficient against doping and temperature", "of": {"carriers": "holes"}, "method": {"name": "Boltzmann equation at a constant relaxation time, on HSE06's bands with spin–orbit coupling, as our own script fitted them to its levels and r²SCAN's", "program": "The DFT code and BoltzTraP2 26.3.1", "known_error": "In our tests on five undoped semimetals at 300 K, it had the wrong sign in two, and missed the measured coefficients by 8 to 79 μV/K, while it gave another, Fe₂VAl, a false gap of about 1 eV. In later tests with the DFT code on ScAs and WSi₂, whose bands overlap by over 1 eV, it had the right signs, and missed their small coefficients by up to 7 μV/K. In our tests on 16 doped crystals with gaps under 1 eV in r²SCAN, it missed 66 measured coefficients by 20 μV/K in the median, and nine in ten by under 70."}, "notes": ["BoltzTraP2 interpolated the bands from 49 k-points that symmetry leaves distinct, and misses further points near the edges by about 3 meV.", "Each mass is that of one parabolic band with as many holes and the same conductivity or Seebeck coefficient. Those are of the holes alone, and count the undoped crystal's own among them.", "The values without an axis are for grains of all orientations side by side.", "While one sign of carrier conducts, the coefficient depends on how the relaxation time changes with energy, and not on its length. The second set of values has scattering in proportion to the density of states, which in doped crystals missed measurements by more, nearly always falling short, and sometimes had the wrong sign.", "The highest power factor is sought among the dopings of 10¹⁷ to 10²¹ per cm³ that give the coefficient the carriers' own sign, and leave the Fermi level within 0.5 eV of the gap.", "Doping only moves the Fermi level in the static crystal's bands, which is crude at 10²¹ per cm³. Phonon drag and polarons are left out, and whether the crystal can be so doped or so heated isn't calculated.", "The remaining notes are on the crystal's structure and ground state.", "r²SCAN puts Cu's and Ag's filled d levels too high, so such a compound's gap is typically 0.8 to 1.5 eV too narrow, and can close."], "caution": "Some of these results are doubtful; see the notes after them.", "structure": {"origin_choice": 2, "cell": {"a": 6.981, "c": 18.301}, "sites": [["Ag", "8e", 0, 0.25, 0.1077], ["Ag", "16f", 0.2098, 0, 0], ["Ge", "4a", 0, 0.75, 0.125], ["S", "4b", 0, 0.25, 0.375], ["O", "16h", 0, 0.0412, 0.8209], ["O", "16h", 0, 0.0758, 0.4217]], "relaxed_in": "r²SCAN", "starting_structure": "a measured one from the Crystallography Open Database"}, "values": {"net_doping_per_cm3": [1e+18, 1e+19, 1e+20, 1e+21], "seebeck_coefficient_microvolt_per_K": {"300 K": [535, 337, 152, 31], "600 K": [612, 418, 224, 60], "900 K": [22, 440, 269, 90]}, "seebeck_coefficient_with_scattering_by_density_of_states_microvolt_per_K": {"300 K": [480, 286, 111, -7], "600 K": [549, 366, 174, 5], "900 K": [-310, 338, 215, 32]}, "seebeck_coefficient_by_axis_microvolt_per_K": {"a": {"300 K": [535, 338, 151, 33], "600 K": [612, 418, 224, 59], "900 K": [115, 445, 267, 85]}, "c": {"300 K": [533, 336, 154, 24], "600 K": [608, 419, 225, 63], "900 K": [-173, 425, 274, 105]}}, "conductivity_over_relaxation_time_1e18_per_ohm_m_s": {"300 K": [0.021, 0.21, 2.0, 14], "600 K": [0.018, 0.18, 1.8, 12], "900 K": [0.041, 0.15, 1.4, 9.6]}, "conductivity_over_relaxation_time_by_axis_1e18_per_ohm_m_s": {"a": {"300 K": [0.024, 0.24, 2.4, 17], "600 K": [0.021, 0.21, 2.1, 14], "900 K": [0.041, 0.17, 1.6, 11]}, "c": {"300 K": [0.014, 0.14, 1.4, 8.8], "600 K": [0.013, 0.12, 1.2, 7.9], "900 K": [0.04, 0.1, 0.96, 6.7]}}, "undoped_seebeck_coefficient_microvolt_per_K": {"600 K": -311, "900 K": -268}, "undoped_seebeck_coefficient_with_scattering_by_density_of_states_microvolt_per_K": {"600 K": -591, "900 K": -433}, "undoped_seebeck_coefficient_by_axis_microvolt_per_K": {"a": {"600 K": -199, "900 K": -190}, "c": {"600 K": -505, "900 K": -396}}, "undoped_conductivity_over_relaxation_time_1e18_per_ohm_m_s": {"600 K": 0.0021, "900 K": 0.047}, "undoped_conductivity_over_relaxation_time_by_axis_1e18_per_ohm_m_s": {"a": {"600 K": 0.002, "900 K": 0.044}, "c": {"600 K": 0.0023, "900 K": 0.053}}, "undoped_carriers_of_each_sign_per_cm3": {"600 K": 3.2e+16, "900 K": 8.1e+17}, "fermi_level_below_the_valence_band_top_eV": {"300 K": [-0.09, -0.03, 0.05, 0.23], "600 K": [-0.25, -0.13, 0.01, 0.21], "900 K": [-0.4, -0.25, -0.06, 0.18]}, "conductivity_mass_in_electron_masses": {"300 K": [1.4, 1.4, 1.4, 2.0], "600 K": [1.5, 1.5, 1.6, 2.4], "900 K": [1.9, 1.9, 2.0, 2.9]}, "seebeck_mass_in_electron_masses": {"300 K": [1.4, 1.4, 1.3, 1.1], "600 K": [1.3, 1.3, 1.3, 1.0], "900 K": [1.2, 1.2, 1.2, 1.1]}, "highest_power_factor_over_relaxation_time_1e10_W_per_m_K2_s": {"300 K": 4.7, "600 K": 9.8, "900 K": 12}, "doping_at_that_power_factor_per_cm3": {"300 K": 1e+20, "600 K": 2e+20, "900 K": 3e+20}, "seebeck_coefficient_at_that_power_factor_microvolt_per_K": {"300 K": 143, "600 K": 167, "900 K": 181}, "gap_of_these_bands_eV": 0.78}, "ground_state": {"method": "r²SCAN", "program": "dft", "energy_above_hull_meV_per_atom": 0, "magnetic_order": "none"}, "notes_on_the_results": {"notes": ["The bands are r²SCAN's, corrected by a fit to HSE06's own levels at 33 k-points. Near the edges the fit misses a point that is left out of it by about 5 meV, on average.", "The bands have a gap of 0.78 eV, against next to no gap or overlap in r²SCAN with spin–orbit coupling. HSE06 was made self-consistent on a thin k-mesh, which can widen a narrow gap by about 0.05 eV.", "Within 0.3 eV of their top, the valence bands have maxima at Γ (one valley).", "If the real crystal has a gap, even HSE06 may leave it too narrow or closed, since the structure was relaxed without one, which can move the bonds that set it.", "The undoped crystal's own electrons and holes change the coefficient by 10 μV/K or more up to 10¹⁹ per cm³ at 900 K, and the second set's often at heavier doping and lower temperature too. Those values hang on the gap, and on giving electrons and holes the same relaxation time.", "The undoped values hang on the gap, and the coefficient above all on the assumption that electrons and holes have the same relaxation time. At 600 K they hold only for a perfect crystal, since a real one's defects can outnumber so few carriers. At 300 K the gap is too wide for the sums to give them."]}, "run_times": {"this_property": ["r²SCAN+SOC single point with band energies, 5 runs (32 atoms, 147 k-points): from 54 s (bands at 3 k-points) to 86 s (bands at 24 k-points) on 16 vCPUs (AMD EPYC), summing to 5.8 min.", "Gaussian-process model of a hybrid's correction to the bands, 3 runs: 1 s each on 4 vCPUs, summing to 3 s.", "HSE06+SOC single point with band energies, 5 runs (32 atoms, 9 k-points, bands at 6 k-points, light settings): 2.5 to 4.7 min each on 32 vCPUs, summing to 16 min.", "BoltzTraP2, band interpolation and Boltzmann transport (32 atoms, 8 bands, 49 irreducible k-points): 4 s on 4 vCPUs (AMD EPYC).", "BoltzTraP2, band interpolation and search for valleys (32 atoms, 8 bands, 49 irreducible k-points): 3 s on 4 vCPUs (AMD EPYC).", "Together these used 9.9 vCPU-hours."]}}